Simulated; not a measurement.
{"material": "CuPd(110) on HfSiO₄(101) (zircon structure)", "family": "metal films on oxides and halides", "design": {"metal": "CuPd(110)", "substrate": "HfSiO4(101)"}, "interface": "CuPd(110) on HfSiO₄(101) (zircon structure)", "metal_structure": "caesium chloride", "model": "A clean film on a clean face, at 0 K. It is strained to a common cell with at least six of its atoms to a layer, and never to a smaller one or a multiple of that, even where the two lattices match, so it usually meets the face at many different sites. The work of adhesion is the work to part them, or twice the metal's surface energy if that is less. The contact angle follows from it by the Young–Dupré equation.", "method": "r²SCAN+rVV10 with PAW at 450 eV, in the DFT code. The learned potential PET-MAD searched for the face's reconstruction and the film's placing, and DFT relaxed the lowest that it found, with the ceramic's lower half held and the film's outer layers rigid. There is no dipole correction. Each material's crystal and surface energy, and an insulator's band edges, were calculated once beforehand, and aren't among this design's timed runs.", "check_against_measurements": {"summary": "The work of adhesion was compared with published wetting, mostly read at second hand (Harding 1970, Ogino 1973, Li 1992, Gladkikh 2015, and others). Nearly all is of liquid drops, whose works were divided by 0.78, the median ratio of the liquids' measured tensions to the calculated surface energies. On 46 pairs, changes were 0.73 J/m² off, against 0.84 for predicting none, but changes of substrate alone were no better than predicting none, and Fe, Co and Ni on silica came out about 1 J/m² too low. So the least change is supported only for a change of metal. A single contact angle, fitted to all pairs, does better, at 0.60. Pairs that reacted in the laboratory were left out, though some are allowed here, such as Ti on MgO. The angle was not scored, and the height and the barrier are unchecked. Three pairs that were found later, on Y₂O₃ and BaTiO₃, were missed by 0.4 to 0.6 J/m², and leave those figures nearly as they are. Only 16 of the listed crystals were compared, so the rest are unchecked, as are films of Sb, Bi and compounds.", "properties": {"work of adhesion": {"bar": "missed, with an error in a change of 0.73 J/m² where at most 0.45 was allowed, and 73% of signs right where 80% were needed", "least_change_taken_as_resolved": "0.8 J/m²"}}, "failed": {"a work of adhesion's change between two substrates": "an error in a change of 0.68 J/m², against a bar of 0.45 and 0.60 for predicting no change"}}, "warnings": ["The film is perfectly ordered, and none of its elements is let gather at a face. Its contact angle is only formal."], "work_of_adhesion_J_per_m2": 1.34, "work_to_part_J_per_m2": 1.34, "work_to_part_before_sides_relax_J_per_m2": 1.72, "work_to_part_by_PET_MAD_J_per_m2": 0.93, "given_back_as_sides_relax_J_per_m2": {"film": 0.2, "ceramic": 0.17}, "contact_angle_degrees": 108, "metal_surface_energy_J_per_m2": 1.95, "ceramic_surface_energy_mean_of_both_faces_J_per_m2": 2.01, "first_layer_above_highest_ceramic_atom_angstrom": 2.12, "first_layer_to_nearest_ceramic_atom": {"Cu–Hf": {"least_angstrom": 2.63, "mean_angstrom": 3.1, "film_atoms": 9, "film_atoms_near_the_least": 4, "near_means_within_angstrom": 0.35}, "Cu–O": {"least_angstrom": 2.04, "mean_angstrom": 2.51, "film_atoms": 9, "film_atoms_near_the_least": 4, "near_means_within_angstrom": 0.35}, "Cu–Si": {"least_angstrom": 2.92, "mean_angstrom": 3.55, "film_atoms": 9, "film_atoms_near_the_least": 2, "near_means_within_angstrom": 0.35}, "Pd–Hf": {"least_angstrom": 2.56, "mean_angstrom": 2.99, "film_atoms": 9, "film_atoms_near_the_least": 5, "near_means_within_angstrom": 0.35}, "Pd–O": {"least_angstrom": 2.27, "mean_angstrom": 2.7, "film_atoms": 9, "film_atoms_near_the_least": 4, "near_means_within_angstrom": 0.35}, "Pd–Si": {"least_angstrom": 3.12, "mean_angstrom": 3.72, "film_atoms": 9, "film_atoms_near_the_least": 4, "near_means_within_angstrom": 0.35}}, "in_the_top_angstrom_of_a_cell_of_the_bare_face": "4 O, 1 Hf and 1 Si", "area_angstrom2": 116.5, "film_principal_strains": [0.0437, -0.003], "angle_as_laid_between_film_shortest_in_plane_bond_and_face_shortest_repeat_degrees": 19.5, "k_mesh": [3, 2, 1], "electron_barrier_with_HSE06_edges_eV": 4.01, "ceramic_HSE06_gap_on_its_mesh_eV": 7.3, "barrier_range_over_the_middle_atoms_eV": 0.81, "barrier_definition": "The bulk's HSE06 conduction edge, lined up on the electrostatic potential at the slab's middle atoms, less the slab's r²SCAN+rVV10 Fermi level. The range is the span of those atoms' line-ups. That span is between single sites of a thin, relaxed slab, and isn't the mean's error. In 173 test designs the innermost atoms alone moved the mean by at most about 0.25 eV.", "bulk_HSE06_and_r2SCAN_edges_seconds_on_16_CPUs": 36, "crystals": ["CuPd is indexed in Pm-3m, with a = 2.966 Å, as DFT relaxed it. It started from the Crystallography Open Database's entry 9008813, which PET-MAD relaxed first."], "structure_relaxed_by_PET_MAD": {"cell_angstrom": [[-7.13, 5.278, 0.0], [-7.814, -10.556, 0.0], [0.0, 0.0, 26.751]], "elements": ["Hf", "Hf", "Hf", "Hf", "O", "O", "O", "O", "O", "O", "O", "O", "O", "O", "O", "O", "O", "O", "O", "O", "Si", "Si", "Si", "Si", "Si", "Si", "Si", "Si", "O", "O", "O", "O", "O", "O", "O", "O", "O", "O", "O", "O", "O", "O", "O", "O", "Hf", "Hf", "Hf", "Hf", "Hf", "Hf", "Hf", "Hf", "O", "O", "O", "O", "O", "O", "O", "O", "O", "O", "O", "O", "O", "O", "O", "O", "Si", "Si", "Si", "Si", "Si", "Si", "Si", "Si", "O", "O", "O", "O", "O", "O", "O", "O", "O", "O", "O", "O", "O", "O", "O", "O", "Hf", "Hf", "Hf", "Hf", "Pd", "Pd", "Pd", "Pd", "Pd", "Pd", "Pd", "Pd", "Pd", "Cu", "Cu", "Cu", "Cu", "Cu", "Cu", "Cu", "Cu", "Cu", "Pd", "Pd", "Pd", "Pd", "Pd", "Pd", "Pd", "Pd", "Pd", "Cu", "Cu", "Cu", "Cu", "Cu", "Cu", "Cu", "Cu", "Cu", "Pd", "Pd", "Pd", "Pd", "Pd", "Pd", "Pd", "Pd", "Pd", "Cu", "Cu", "Cu", "Cu", "Cu", "Cu", "Cu", "Cu", "Cu", "Pd", "Pd", "Pd", "Pd", "Pd", "Pd", "Pd", "Pd", "Pd", "Cu", "Cu", "Cu", "Cu", "Cu", "Cu", "Cu", "Cu", "Cu"], "positions_angstrom": [[-8.638, -3.817, 5.626], [-3.12, -3.817, 5.626], [-4.731, 1.461, 5.626], [-7.027, -9.095, 5.626], [-7.653, -2.081, 5.501], [-2.135, -2.081, 5.501], [-11.56, -7.359, 5.501], [-6.042, -7.359, 5.501], [-6.104, 0.012, 5.5], [-0.586, 0.012, 5.5], [-10.011, -5.266, 5.5], [-4.492, -5.266, 5.5], [-4.743, -2.616, 5.895], [-6.354, 2.662, 5.895], [-8.65, -7.894, 5.895], [-10.261, -2.616, 5.895], [-7.083, -4.969, 6.289], [-8.694, 0.309, 6.289], [-3.176, 0.309, 6.289], [-12.601, -4.969, 6.289], [-7.352, -0.684, 6.246], [-1.834, -0.684, 6.246], [-11.259, -5.962, 6.246], [-5.741, -5.962, 6.246], [-10.205, -2.658, 7.476], [-4.687, -2.658, 7.476], [-6.298, 2.62, 7.476], [-8.594, -7.935, 7.476], [-8.87, -3.647, 7.64], [-3.351, -3.647, 7.64], [-4.963, 1.631, 7.64], [-7.258, -8.925, 7.64], [-7.235, -0.771, 7.919], [-1.716, -0.771, 7.919], [-11.142, -6.049, 7.919], [-5.623, -6.049, 7.919], [-5.956, -3.239, 8.279], [-7.567, 2.039, 8.279], [-9.863, -8.517, 8.279], [-11.474, -3.239, 8.279], [-10.02, -1.275, 8.279], [-4.501, -1.275, 8.279], [-6.113, 4.003, 8.279], [-8.408, -6.553, 8.279], [-7.362, -4.763, 8.593], [-8.973, 0.515, 8.593], [-3.455, 0.515, 8.593], [-12.88, -4.763, 8.593], [-6.276, -1.478, 9.64], [-7.885, 3.798, 9.648], [-10.18, -6.763, 9.641], [-11.803, -1.48, 9.648], [-9.126, -4.973, 10.012], [-10.739, 0.295, 10.013], [-5.214, 0.295, 10.029], [-14.624, -4.99, 10.035], [-7.655, -3.018, 10.004], [-9.28, 2.256, 10.023], [-3.745, 2.246, 10.014], [-13.169, -3.03, 10.026], [-7.998, -0.213, 10.338], [-2.463, -0.191, 10.346], [-11.908, -5.523, 10.322], [-6.41, -5.514, 10.356], [-4.769, -2.599, 10.665], [-6.356, 2.703, 10.655], [-8.667, -7.898, 10.672], [-10.271, -2.567, 10.644], [-8.96, -3.563, 10.79], [-3.456, -3.58, 10.795], [-5.049, 1.707, 10.807], [-7.333, -8.863, 10.823], [-7.875, -0.283, 11.981], [-2.343, -0.325, 11.986], [-11.752, -5.586, 11.963], [-6.278, -5.582, 12.007], [-6.57, -1.268, 11.99], [-8.165, 3.97, 11.95], [-10.444, -6.578, 11.946], [-12.076, -1.264, 11.995], [-8.87, -3.591, 12.387], [-3.392, -3.653, 12.403], [-4.971, 1.679, 12.408], [-7.254, -8.892, 12.425], [-9.154, -0.886, 12.771], [-3.638, -0.933, 12.724], [-12.983, -6.188, 12.824], [-7.54, -6.23, 12.814], [-6.058, -4.172, 12.756], [-7.631, 1.131, 12.717], [-2.03, 1.017, 12.848], [-11.495, -4.173, 12.671], [-5.063, -2.391, 12.754], [-6.611, 2.901, 12.746], [-8.942, -7.711, 12.747], [-10.541, -2.42, 12.73], [-16.906, 0.7, 15.002], [-12.455, -0.306, 15.015], [-23.976, -6.884, 15.023], [-17.609, -2.106, 15.071], [-13.992, -3.536, 14.907], [-18.978, -5.44, 14.937], [-14.736, -6.443, 15.171], [-19.693, -8.157, 15.3], [-22.589, -3.971, 14.993], [-19.456, -0.255, 14.853], [-14.952, -1.087, 14.877], [-18.619, 2.664, 15.24], [-20.052, -3.135, 15.071], [-16.529, -4.49, 14.873], [-21.437, -6.252, 15.047], [-17.183, -7.295, 15.068], [-14.398, 1.634, 14.905], [-17.922, -9.775, 14.23], [-18.908, 1.134, 17.098], [-14.829, 0.101, 17.061], [-10.759, -1.048, 17.102], [-19.777, -1.667, 17.091], [-15.76, -2.852, 16.976], [-20.712, -4.662, 17.056], [-16.672, -5.774, 17.09], [-21.733, -7.604, 17.125], [-17.654, -8.853, 17.019], [-17.258, -0.778, 17.128], [-13.278, -1.983, 16.959], [-16.421, 2.131, 17.056], [-18.26, -3.787, 16.956], [-14.218, -4.867, 17.098], [-19.108, -6.66, 17.174], [-22.32, -2.645, 17.137], [-20.196, -9.66, 17.209], [-23.171, -5.512, 17.066], [-16.833, 0.642, 19.154], [-12.796, -0.531, 19.154], [-23.703, -6.982, 19.154], [-17.778, -2.291, 19.154], [-13.74, -3.463, 19.154], [-18.722, -5.223, 19.154], [-14.685, -6.396, 19.154], [-19.666, -8.155, 19.154], [-22.759, -4.05, 19.154], [-19.324, -0.238, 19.154], [-15.287, -1.411, 19.154], [-18.38, 2.694, 19.154], [-20.268, -3.17, 19.154], [-16.231, -4.343, 19.154], [-21.212, -6.102, 19.154], [-17.175, -7.275, 19.154], [-14.343, 1.521, 19.154], [-18.119, -10.207, 19.154], [-18.852, 1.228, 21.251], [-14.815, 0.055, 21.251], [-10.778, -1.118, 21.251], [-19.796, -1.704, 21.251], [-15.759, -2.877, 21.251], [-20.74, -4.636, 21.251], [-16.703, -5.809, 21.251], [-21.684, -7.568, 21.251], [-17.647, -8.741, 21.251], [-17.305, -0.824, 21.251], [-13.268, -1.997, 21.251], [-16.361, 2.108, 21.251], [-18.25, -3.757, 21.251], [-14.212, -4.93, 21.251], [-19.194, -6.689, 21.251], [-22.287, -2.584, 21.251], [-20.138, -9.621, 21.251], [-23.231, -5.516, 21.251]]}, "structure_relaxed_by_DFT": {"cell_angstrom": [[-7.13, 5.278, 0.0], [-7.814, -10.556, 0.0], [0.0, 0.0, 26.751]], "elements": ["Hf", "Hf", "Hf", "Hf", "O", "O", "O", "O", "O", "O", "O", "O", "O", "O", "O", "O", "O", "O", "O", "O", "Si", "Si", "Si", "Si", "Si", "Si", "Si", "Si", "O", "O", "O", "O", "O", "O", "O", "O", "O", "O", "O", "O", "O", "O", "O", "O", "Hf", "Hf", "Hf", "Hf", "Hf", "Hf", "Hf", "Hf", "O", "O", "O", "O", "O", "O", "O", "O", "O", "O", "O", "O", "O", "O", "O", "O", "Si", "Si", "Si", "Si", "Si", "Si", "Si", "Si", "O", "O", "O", "O", "O", "O", "O", "O", "O", "O", "O", "O", "O", "O", "O", "O", "Hf", "Hf", "Hf", "Hf", "Pd", "Pd", "Pd", "Pd", "Pd", "Pd", "Pd", "Pd", "Pd", "Cu", "Cu", "Cu", "Cu", "Cu", "Cu", "Cu", "Cu", "Cu", "Pd", "Pd", "Pd", "Pd", "Pd", "Pd", "Pd", "Pd", "Pd", "Cu", "Cu", "Cu", "Cu", "Cu", "Cu", "Cu", "Cu", "Cu", "Pd", "Pd", "Pd", "Pd", "Pd", "Pd", "Pd", "Pd", "Pd", "Cu", "Cu", "Cu", "Cu", "Cu", "Cu", "Cu", "Cu", "Cu", "Pd", "Pd", "Pd", "Pd", "Pd", "Pd", "Pd", "Pd", "Pd", "Cu", "Cu", "Cu", "Cu", "Cu", "Cu", "Cu", "Cu", "Cu"], "positions_angstrom": [[-8.638, -3.817, 5.626], [-3.12, -3.817, 5.626], [-4.731, 1.461, 5.626], [-7.027, -9.095, 5.626], [-7.653, -2.081, 5.501], [-2.135, -2.081, 5.501], [-11.56, -7.359, 5.501], [-6.042, -7.359, 5.501], [-6.104, 0.012, 5.5], [-0.586, 0.012, 5.5], [-10.011, -5.266, 5.5], [-4.492, -5.266, 5.5], [-4.743, -2.616, 5.895], [-6.354, 2.662, 5.895], [-8.65, -7.894, 5.895], [-10.261, -2.616, 5.895], [-7.083, -4.969, 6.289], [-8.694, 0.309, 6.289], [-3.176, 0.309, 6.289], [-12.601, -4.969, 6.289], [-7.352, -0.684, 6.246], [-1.834, -0.684, 6.246], [-11.259, -5.962, 6.246], [-5.741, -5.962, 6.246], [-10.205, -2.658, 7.476], [-4.687, -2.658, 7.476], [-6.298, 2.62, 7.476], [-8.594, -7.935, 7.476], [-8.87, -3.647, 7.64], [-3.351, -3.647, 7.64], [-4.963, 1.631, 7.64], [-7.258, -8.925, 7.64], [-7.235, -0.771, 7.919], [-1.716, -0.771, 7.919], [-11.142, -6.049, 7.919], [-5.623, -6.049, 7.919], [-5.956, -3.239, 8.279], [-7.567, 2.039, 8.279], [-9.863, -8.517, 8.279], [-11.474, -3.239, 8.279], [-10.02, -1.275, 8.279], [-4.501, -1.275, 8.279], [-6.113, 4.003, 8.279], [-8.408, -6.553, 8.279], [-7.362, -4.763, 8.593], [-8.973, 0.515, 8.593], [-3.455, 0.515, 8.593], [-12.88, -4.763, 8.593], [-6.273, -1.484, 9.644], [-7.876, 3.79, 9.652], [-10.173, -6.772, 9.646], [-11.798, -1.487, 9.653], [-9.125, -4.976, 10.009], [-10.739, 0.292, 10.009], [-5.213, 0.292, 10.029], [-14.619, -4.992, 10.037], [-7.661, -3.019, 10.0], [-9.283, 2.252, 10.02], [-3.749, 2.241, 10.008], [-13.172, -3.03, 10.021], [-8.001, -0.219, 10.312], [-2.459, -0.189, 10.321], [-11.904, -5.52, 10.297], [-6.412, -5.512, 10.335], [-4.772, -2.606, 10.654], [-6.358, 2.696, 10.64], [-8.669, -7.905, 10.66], [-10.278, -2.574, 10.635], [-8.967, -3.564, 10.789], [-3.459, -3.584, 10.796], [-5.053, 1.705, 10.81], [-7.335, -8.861, 10.824], [-7.887, -0.289, 11.956], [-2.341, -0.327, 11.958], [-11.755, -5.592, 11.934], [-6.289, -5.585, 11.984], [-6.579, -1.274, 11.97], [-8.169, 3.959, 11.923], [-10.45, -6.59, 11.913], [-12.084, -1.269, 11.977], [-8.883, -3.59, 12.39], [-3.406, -3.664, 12.407], [-4.979, 1.686, 12.414], [-7.256, -8.879, 12.43], [-9.179, -0.891, 12.719], [-3.645, -0.942, 12.669], [-12.998, -6.192, 12.768], [-7.558, -6.23, 12.768], [-6.073, -4.165, 12.72], [-7.641, 1.134, 12.665], [-2.022, 1.015, 12.803], [-11.49, -4.185, 12.646], [-5.072, -2.388, 12.754], [-6.623, 2.901, 12.755], [-8.956, -7.71, 12.756], [-10.556, -2.425, 12.746], [-16.914, 0.73, 14.925], [-12.476, -0.31, 14.954], [-23.904, -6.895, 14.964], [-17.599, -2.09, 15.004], [-13.942, -3.51, 14.821], [-18.929, -5.431, 14.879], [-14.728, -6.434, 15.11], [-19.683, -8.157, 15.239], [-22.578, -3.973, 14.933], [-19.447, -0.272, 14.796], [-14.974, -1.076, 14.851], [-18.583, 2.7, 15.217], [-20.022, -3.129, 15.007], [-16.484, -4.478, 14.852], [-21.382, -6.222, 15.033], [-17.169, -7.294, 15.002], [-14.371, 1.612, 14.814], [-17.906, -9.754, 14.227], [-18.921, 1.126, 17.01], [-14.824, 0.118, 16.998], [-10.736, -1.018, 17.022], [-19.774, -1.654, 17.012], [-15.749, -2.835, 16.904], [-20.706, -4.63, 16.99], [-16.693, -5.777, 17.022], [-21.761, -7.624, 17.032], [-17.634, -8.824, 16.951], [-17.248, -0.76, 17.046], [-13.272, -1.975, 16.895], [-16.444, 2.13, 16.988], [-18.252, -3.774, 16.887], [-14.234, -4.852, 17.012], [-19.145, -6.64, 17.092], [-22.309, -2.626, 17.057], [-20.191, -9.651, 17.132], [-23.158, -5.499, 16.993], [-16.835, 0.653, 19.053], [-12.798, -0.52, 19.053], [-23.705, -6.971, 19.053], [-17.779, -2.28, 19.053], [-13.742, -3.452, 19.053], [-18.724, -5.212, 19.053], [-14.686, -6.385, 19.053], [-19.668, -8.144, 19.053], [-22.76, -4.039, 19.053], [-19.326, -0.227, 19.053], [-15.289, -1.4, 19.053], [-18.381, 2.705, 19.053], [-20.27, -3.159, 19.053], [-16.233, -4.332, 19.053], [-21.214, -6.091, 19.053], [-17.177, -7.264, 19.053], [-14.344, 1.532, 19.053], [-18.121, -10.196, 19.053], [-18.854, 1.239, 21.151], [-14.816, 0.066, 21.151], [-10.78, -1.107, 21.151], [-19.798, -1.693, 21.151], [-15.761, -2.866, 21.151], [-20.742, -4.625, 21.151], [-16.705, -5.798, 21.151], [-21.686, -7.558, 21.151], [-17.649, -8.73, 21.151], [-17.307, -0.813, 21.151], [-13.27, -1.986, 21.151], [-16.363, 2.119, 21.151], [-18.251, -3.746, 21.151], [-14.214, -4.918, 21.151], [-19.196, -6.678, 21.151], [-22.288, -2.573, 21.151], [-20.14, -9.61, 21.151], [-23.233, -5.505, 21.151]]}, "run_times": ["search of a film's placings with PET-MAD (168 atoms): 185 s on 16 vCPUs (AMD EPYC).", "r²SCAN+rVV10 relaxation of a slab, 5 runs (72 to 168 atoms): 158 to 1,772 s each on 16 vCPUs (AMD EPYC, Intel Xeon).", "r²SCAN+rVV10 levels of a slab (168 atoms): 232 s on 16 vCPUs (AMD EPYC)."]}